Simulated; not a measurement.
{"formula": "Cs2PbPoSe", "space_group": "P2_1/m", "property": "electric field gradients and quadrupole couplings", "method": {"name": "r²SCAN+rVV10", "program": "dft", "known_error": "In our tests on 74 crystals, 83 quadrupole couplings of various elements lay typically 10% from the measured ones, and within 25% four times in five, though small ones can be far off."}, "notes": ["The gradients are for atoms at rest. Vzz is the tensor's principal value of largest size. A coupling is the size of eQVzz/h, for the isotope's tabulated quadrupole moment Q (Stone, IAEA, INDC(NDS)-0833, 2021). A site's number counts its element's sites in the structure's order.", "Spin–orbit coupling is left out, which can move the gradients at and beside Pb and Po. In our tests it moved some heavy elements' by next to nothing, and Bi's in Bi₂Se₃ by over half.", "We haven't compared a gradient at Pb and Po with measurement, so the known error doesn't cover it.", "The remaining notes are on the crystal's structure and ground state.", "Nearly all the compounds of Po from which the hull is built are copies of like elements' compounds, so a missing competing phase is likelier than usual.", "The ground state's two gaps alone don't show whether spin–orbit coupling has inverted the bands.", "Without spin–orbit coupling, the gap in r²SCAN+rVV10 of a compound of Pb, Bi or Po can be far wider than the real one, as it is in PbTe and Bi₂Te₃.", "With spin–orbit coupling a gap in r²SCAN+rVV10 is usually too narrow, unless the bands are inverted, so it needn't be nearer the real one than the gap without."], "values": {"sites": {"Cs1": {"Vzz_1e21_V_per_m2": -1.85, "asymmetry": 0.21, "Vzz_axis": "at 63° to its shortest bond (to Se)", "isotope": "133Cs", "quadrupole_coupling_size_MHz": 0.153, "highest_NQR_line_MHz": 0.033}, "Cs2": {"Vzz_1e21_V_per_m2": 8.49, "asymmetry": 0.74, "Vzz_axis": "at 86° to its shortest bond (to Se)", "isotope": "133Cs", "quadrupole_coupling_size_MHz": 0.704, "highest_NQR_line_MHz": 0.142}, "Pb": {"Vzz_1e21_V_per_m2": -30.6, "asymmetry": 0.01}, "Po": {"Vzz_1e21_V_per_m2": -60.9, "asymmetry": 0.4}, "Se": {"Vzz_1e21_V_per_m2": 23.5, "asymmetry": 0.11}}}, "structure": {"cell": {"a": 9.936, "b": 4.768, "c": 10.644, "beta": 102.82}, "sites": [["Cs", "2e", 0.1365, 0.25, 0.3887], ["Cs", "2e", 0.2892, 0.25, 0.8987], ["Pb", "2e", 0.5157, 0.25, 0.3773], ["Po", "2e", 0.6369, 0.25, 0.7976], ["Se", "2e", 0.7773, 0.25, 0.3514]], "relaxed_in": "r²SCAN+rVV10", "starting_structure": "a guess, made by putting other elements into another crystal's structure, with its cell estimated from like compounds, by learned potentials and a fit to DFT's volumes"}, "ground_state": {"method": "r²SCAN+rVV10", "program": "dft", "energy_above_hull_meV_per_atom": 12, "magnetic_order": "none"}, "run_times": {"this_property": ["r²SCAN+rVV10 single point with electric field gradients (10 atoms, 80 k-points): 18 s on 16 vCPUs (Intel Xeon)."]}}